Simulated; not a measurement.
{"material": "amorphous SiO₂/largely crystalline HfO₂ with an oxide layer of 75% Ce and 25% Al", "family": "dipole layers between amorphous silica and largely crystalline hafnia", "design": {"dopant": "Al", "codopant": "Ce", "share": 75}, "added_cations_1e14_per_cm2": {"Al": 1.81, "Ce": 5.44}, "method": "Learned potentials made this structure. NEP89 quenched the two films, and PET-MAD relaxed them, and then, with every mass set to 25 u, melted the middle of the stack at 5000 K, held it at 3200 K for 4.5 ps, cooled it to 1400 K in 9 ps and then to 100 K, and relaxed it. r²SCAN at 500 eV (PAW, Γ point, dipole correction) then relaxed it for up to 12 steps, towards 0.12 eV/Å. Atoms tagged 0 stayed where the potentials put them, and those tagged 2 moved as one body. The undoped stacks' and crystalline oxides' values were calculated beforehand in the DFT code, with the same PAW files. A threshold shift is the vacuum step of a blank, which is the same stack with a layer of HfO₂, less this stack's.", "check_against_measurements": "This method missed its check: for six elements, differences between mean shifts were 0.32 V off, where 0.25 was allowed and predicting no change gives 0.44. That supports a large change's direction, and not its size. The other quantities are unchecked. Measured with Al alone, in other stacks: +40 mV for each 10¹⁴/cm² (Suarez-Segovia et al., IEEE Electron Device Letters), and +0.12 V for 0.56 nm of its oxide (Zheng et al., IEEE Transactions on Electron Devices, 2022). No measured shift was compared for Ce.", "limits": "There is no silicon channel, gate metal or fixed charge, and the layer was put at the interface by hand. The potentials have no explicit long-range electrostatics. PET-MAD's energies favour large dipoles more than r²SCAN's do, so it probably exaggerates differences between layers. The slab's free faces can set its gap. The melt's height is fixed by an assumed volume for each oxide, which the added thickness mostly repeats.", "note": "This is one small glass. Its step scatters from glass to glass by 0.6 to 1.2 V, depending on the layer, so only the mean of many is a prediction. A state's shares are as the DFT code divides it among the atoms, and another division would give other shares.", "zero_of_the_shifts": "The blank only adds HfO₂ to HfO₂, which should shift nothing, yet its vacuum step lies 0.26 ± 0.05 V from that of the stack with no layer, for an unknown cause. So the zero of these shifts is unsure by about that much, and those from the blank were mostly more negative than the measured ones.", "threshold_shift_of_all_cells_V": {"mean": -0.369, "standard_error": 0.062, "cells": 121, "mean_from_the_stack_with_no_layer": -0.102}, "r2SCAN": {"vacuum_step_hafnia_less_silica_eV": -1.398, "slab_gap_eV": 1.604, "highest_filled_state_shares": {"Si": 0.0, "O": 0.94, "Hf": 0.04, "Ce": 0.01, "Al": 0.0}, "lowest_empty_state_shares": {"Si": 0.0, "O": 0.03, "Hf": 0.0, "Ce": 0.96, "Al": 0.0}, "threshold_shift_V": 0.546, "largest_force_left_eV_per_angstrom": 0.119, "dopants": {"Al": {"effective_coordination_number": 3.96, "oxygen_bond_angstrom": 1.786, "share_of_its_oxygens_on_Si": 0.25, "share_of_its_oxygens_on_Hf": 0.62}, "Ce": {"effective_coordination_number": 4.22, "oxygen_bond_angstrom": 2.177, "share_of_its_oxygens_on_Si": 0.29, "share_of_its_oxygens_on_Hf": 0.62}}, "Si_O_Si_bridges": 43, "oxygens_on_one_Si": 10, "O_O_bonds": 0}, "structure_from_the_learned_potentials": {"cell_angstrom": [10.5, 10.5, 29.0], "elements": "Si O Si O O O O O O Si O O O O Si Si O Si O Si O O O O Si O Si Si O O Si O O Si Si Si O O O Si O Si O O O Si Si Si Si O O O O O O O O O O O Si Si O O Si O O Si O O O O O O O Hf Hf O O Hf O O O Hf O O Hf O Hf O O Hf O Hf O O Hf Hf O O Hf O O Hf O O O O Hf Hf Hf O O O O O Hf O Hf O O O O O O O O Hf Hf O O O Hf Hf Hf O O O O O O Hf Hf O Ce Ce Ce O O O O O O O O O Ce O Al O O O Al O O Ce Ce", "tags": "00010100001101010001111001111001111101100101001000011001000111011110001111212111112121212121211111221211212122221112212222211211122122121222122211111111111111111111111", "positions_angstrom": [[9.522, 5.212, 6.347], [1.116, 10.161, 7.557], [8.882, 2.516, 6.34], [3.023, 7.224, 18.443], [2.77, 6.05, 5.514], [8.862, 2.438, 12.239], [8.828, 3.955, 5.563], [6.67, 3.954, 8.913], [2.35, 8.626, 5.632], [1.227, 9.735, 5.968], [9.221, 9.256, 15.269], [8.749, 5.136, 12.297], [7.623, 1.512, 6.073], [4.376, 8.37, 9.92], [9.323, 7.994, 6.287], [2.553, 5.396, 8.944], [2.025, 3.406, 5.252], [4.542, 7.228, 8.797], [2.175, 1.933, 7.303], [3.761, 1.433, 10.733], [8.583, 0.296, 10.688], [0.113, 1.136, 9.11], [3.249, 2.005, 12.163], [5.944, 7.46, 7.979], [6.15, 8.318, 6.599], [2.939, 9.199, 12.132], [8.436, 6.494, 11.428], [0.0, 7.576, 9.268], [2.666, 0.83, 9.687], [8.635, 5.38, 7.714], [1.447, 2.0, 5.845], [4.769, 0.183, 11.022], [6.806, 2.158, 10.76], [6.387, 7.082, 12.317], [9.422, 3.809, 11.641], [1.581, 4.949, 11.637], [1.71, 0.561, 5.125], [4.474, 2.697, 9.982], [5.426, 8.352, 12.274], [3.375, 7.465, 6.083], [9.518, 6.581, 5.504], [7.817, 1.306, 11.7], [7.717, 8.217, 6.179], [4.055, 5.84, 9.449], [3.365, 7.484, 7.708], [2.111, 4.739, 6.228], [0.076, 5.763, 16.311], [8.258, 4.146, 8.69], [6.875, 0.624, 7.239], [3.033, 4.495, 7.524], [9.944, 7.774, 7.793], [8.843, 8.93, 20.043], [0.487, 3.817, 12.03], [5.924, 9.937, 6.691], [8.842, 2.826, 7.938], [10.283, 9.15, 9.724], [4.935, 7.755, 5.627], [0.576, 4.932, 6.727], [10.242, 9.147, 5.598], [1.367, 6.636, 9.047], [9.402, 0.013, 9.311], [5.994, 2.582, 9.447], [5.98, 1.523, 8.231], [9.461, 6.804, 10.25], [4.345, 9.136, 11.345], [9.089, 4.071, 10.07], [5.933, 5.794, 13.196], [1.67, 0.915, 8.455], [10.326, 1.927, 5.968], [8.086, 10.448, 8.084], [2.003, 4.451, 10.129], [0.493, 4.413, 17.09], [3.387, 10.324, 18.488], [1.028, 6.46, 11.857], [1.445, 4.578, 23.871], [0.373, 10.199, 15.92], [8.45, 6.023, 22.341], [4.502, 0.448, 14.564], [0.981, 8.838, 19.744], [3.074, 1.935, 19.512], [6.875, 6.451, 10.843], [8.585, 1.155, 20.236], [6.693, 2.188, 21.865], [9.384, 3.115, 20.001], [1.438, 2.135, 23.808], [3.405, 7.52, 14.421], [3.194, 3.43, 23.447], [4.879, 1.079, 20.269], [6.695, 3.437, 23.451], [2.023, 3.591, 19.837], [4.948, 9.829, 23.868], [3.066, 8.762, 19.655], [10.192, 7.43, 21.85], [3.105, 5.21, 19.458], [5.279, 1.604, 17.291], [9.911, 6.843, 17.38], [3.488, 6.744, 16.312], [4.373, 10.233, 16.623], [6.698, 10.157, 22.054], [8.451, 9.835, 23.865], [6.777, 8.631, 19.953], [3.198, 4.901, 22.055], [3.233, 4.996, 17.478], [6.619, 5.116, 19.136], [10.194, 10.156, 22.044], [0.516, 1.638, 15.806], [3.193, 2.18, 21.86], [6.773, 10.144, 18.592], [4.948, 0.772, 22.345], [10.198, 8.684, 23.433], [1.446, 0.769, 22.333], [10.186, 2.184, 21.854], [4.981, 5.762, 20.186], [2.448, 10.108, 15.981], [8.628, 5.263, 20.102], [8.446, 2.142, 23.817], [4.948, 6.02, 22.344], [6.106, 2.862, 14.568], [3.199, 8.683, 23.438], [6.708, 7.436, 21.859], [3.201, 7.429, 21.855], [3.2, 10.153, 22.047], [4.942, 4.581, 23.875], [7.109, 7.09, 18.771], [7.045, 7.092, 15.603], [1.447, 7.387, 23.803], [4.898, 8.759, 20.327], [6.291, 1.576, 19.028], [10.198, 10.47, 19.551], [8.457, 7.392, 23.816], [6.697, 4.908, 22.062], [1.398, 6.561, 15.695], [8.446, 0.776, 22.339], [1.447, 6.015, 22.337], [4.373, 3.478, 16.798], [4.941, 2.138, 23.821], [10.328, 2.209, 18.573], [4.953, 7.388, 23.814], [8.447, 4.586, 23.872], [10.196, 4.902, 22.051], [0.956, 9.883, 13.92], [6.703, 8.685, 23.444], [10.193, 3.432, 23.443], [1.449, 9.829, 23.858], [1.737, 7.787, 13.433], [7.767, 8.875, 16.591], [4.475, 3.984, 13.485], [7.976, 7.511, 12.652], [2.612, 2.353, 17.544], [6.313, 4.613, 17.24], [7.088, 0.675, 12.962], [6.593, 10.418, 15.771], [7.53, 3.204, 19.216], [1.395, 6.087, 20.24], [9.392, 5.373, 15.265], [4.733, 8.323, 16.71], [10.115, 7.125, 19.472], [3.343, 2.869, 14.982], [0.898, 2.727, 17.173], [4.672, 3.41, 19.019], [4.573, 5.163, 15.42], [9.923, 9.976, 17.684], [6.221, 1.032, 14.423], [2.844, 4.957, 12.649], [1.459, 0.828, 20.247], [2.52, 0.934, 13.992], [7.252, 5.209, 15.154]]}, "structure_after_r2SCAN": {"cell_angstrom": [10.5, 10.5, 29.0], "elements": "Si O Si O O O O O O Si O O O O Si Si O Si O Si O O O O Si O Si Si O O Si O O Si Si Si O O O Si O Si O O O Si Si Si Si O O O O O O O O O O O Si Si O O Si O O Si O O O O O O O Hf Hf O O Hf O O O Hf O O Hf O Hf O O Hf O Hf O O Hf Hf O O Hf O O Hf O O O O Hf Hf Hf O O O O O Hf O Hf O O O O O O O O Hf Hf O O O Hf Hf Hf O O O O O O Hf Hf O Ce Ce Ce O O O O O O O O O Ce O Al O O O Al O O Ce Ce", "tags": "00010100001101010001111001111001111101100101001000011001000111011110001111212111112121212121211111221211212122221112212222211211122122121222122211111111111111111111111", "positions_angstrom": [[9.522, 5.212, 6.347], [1.116, 10.161, 7.557], [8.882, 2.516, 6.34], [3.296, 6.689, 18.239], [2.77, 6.05, 5.514], [8.812, 2.475, 12.274], [8.828, 3.955, 5.563], [6.67, 3.954, 8.913], [2.35, 8.626, 5.632], [1.227, 9.735, 5.968], [9.725, 8.582, 15.126], [8.864, 5.139, 12.313], [7.623, 1.512, 6.073], [4.357, 8.358, 9.916], [9.323, 7.994, 6.287], [2.563, 5.4, 8.926], [2.025, 3.406, 5.252], [4.542, 7.228, 8.797], [2.175, 1.933, 7.303], [3.798, 1.352, 10.675], [8.611, 0.364, 10.645], [0.127, 1.159, 9.098], [3.286, 1.907, 12.098], [5.944, 7.46, 7.979], [6.15, 8.318, 6.599], [3.052, 9.161, 12.2], [8.532, 6.488, 11.426], [0.048, 7.603, 9.252], [2.694, 0.746, 9.655], [8.635, 5.38, 7.714], [1.447, 2.0, 5.845], [4.836, 0.132, 10.982], [6.773, 2.188, 10.79], [6.457, 6.97, 12.255], [9.462, 3.793, 11.626], [1.653, 4.84, 11.609], [1.71, 0.561, 5.125], [4.464, 2.658, 9.95], [5.498, 8.245, 12.222], [3.375, 7.465, 6.083], [9.518, 6.581, 5.504], [7.82, 1.313, 11.675], [7.717, 8.217, 6.179], [4.066, 5.834, 9.445], [3.365, 7.484, 7.708], [2.111, 4.739, 6.228], [0.334, 5.338, 16.147], [8.258, 4.146, 8.69], [6.875, 0.624, 7.239], [3.033, 4.495, 7.524], [9.944, 7.774, 7.793], [9.086, 8.281, 19.781], [0.528, 3.727, 11.977], [5.924, 9.937, 6.691], [8.842, 2.826, 7.938], [10.293, 9.175, 9.703], [4.935, 7.755, 5.627], [0.576, 4.932, 6.727], [10.242, 9.147, 5.598], [1.408, 6.662, 9.041], [9.414, 0.031, 9.278], [5.993, 2.586, 9.438], [5.98, 1.523, 8.231], [9.609, 6.812, 10.309], [4.416, 9.089, 11.351], [9.087, 4.066, 10.072], [6.047, 5.616, 13.048], [1.67, 0.915, 8.455], [10.326, 1.927, 5.968], [8.086, 10.448, 8.084], [1.995, 4.417, 10.064], [0.823, 4.077, 17.039], [3.581, 9.755, 18.307], [1.194, 6.36, 11.919], [1.692, 3.981, 23.644], [0.604, 9.864, 15.796], [8.697, 5.426, 22.114], [4.609, 0.172, 14.586], [1.198, 8.236, 19.438], [3.37, 1.344, 19.283], [7.008, 6.407, 10.773], [8.81, 0.552, 20.006], [6.94, 1.59, 21.638], [9.592, 2.559, 19.824], [1.685, 1.538, 23.582], [3.607, 7.126, 14.246], [3.441, 2.833, 23.221], [5.151, 0.525, 20.042], [6.942, 2.84, 23.225], [2.36, 3.018, 19.562], [5.195, 9.232, 23.641], [3.301, 8.183, 19.497], [10.439, 6.833, 21.623], [3.405, 4.649, 19.197], [5.53, 1.019, 17.188], [10.098, 6.435, 17.148], [3.732, 6.283, 16.128], [4.512, 9.718, 16.465], [6.945, 9.56, 21.828], [8.698, 9.238, 23.639], [7.005, 7.961, 19.726], [3.445, 4.304, 21.829], [3.586, 4.478, 17.216], [6.815, 4.46, 18.941], [10.442, 9.559, 21.817], [0.87, 1.33, 15.685], [3.44, 1.583, 21.633], [7.044, 9.492, 18.373], [5.195, 0.175, 22.119], [10.445, 8.087, 23.207], [1.693, 0.172, 22.106], [10.434, 1.587, 21.627], [5.221, 5.244, 19.997], [2.542, 9.371, 15.798], [8.854, 4.652, 19.907], [8.693, 1.545, 23.59], [5.195, 5.423, 22.118], [6.193, 2.498, 14.757], [3.446, 8.086, 23.211], [6.955, 6.838, 21.632], [3.448, 6.832, 21.628], [3.447, 9.556, 21.82], [5.189, 3.984, 23.649], [7.315, 6.435, 18.57], [7.35, 6.598, 15.501], [1.694, 6.79, 23.576], [5.141, 8.239, 20.126], [6.64, 0.902, 18.857], [10.428, 9.84, 19.378], [8.705, 6.794, 23.589], [6.944, 4.311, 21.835], [1.652, 6.128, 15.54], [8.693, 0.179, 22.112], [1.694, 5.418, 22.11], [4.781, 2.962, 16.547], [5.188, 1.541, 23.595], [10.629, 1.841, 18.41], [5.2, 6.791, 23.587], [8.694, 3.988, 23.646], [10.444, 4.305, 21.825], [1.039, 9.925, 13.739], [6.95, 8.088, 23.217], [10.44, 2.834, 23.217], [1.696, 9.232, 23.632], [1.887, 7.697, 13.5], [8.08, 8.405, 16.361], [4.624, 3.797, 13.3], [8.009, 7.478, 12.636], [2.956, 1.806, 17.305], [6.621, 4.101, 17.0], [7.112, 0.587, 12.888], [6.898, 9.954, 15.55], [7.788, 2.596, 18.933], [1.672, 5.508, 20.017], [9.68, 4.83, 15.122], [4.992, 7.851, 16.494], [10.364, 6.469, 19.254], [3.49, 2.672, 14.784], [1.255, 2.382, 17.09], [5.013, 2.968, 18.795], [4.906, 4.816, 15.214], [10.021, 9.699, 17.484], [6.329, 0.707, 14.426], [2.963, 4.692, 12.537], [1.714, 0.24, 20.012], [2.599, 0.826, 13.917], [7.519, 4.74, 14.961]]}, "run_times": ["melt and quench of 2 cells with the learned potential PET-MAD, 64 runs (167 atoms): 2,063 to 5,557 s each on 4 vCPUs (AMD EPYC, Intel Xeon).", "r²SCAN relaxation, 128 runs (167 atoms): 404 to 10,695 s each on 16 vCPUs (AMD EPYC, Intel Xeon).", "HSE06 single point, 3 runs (167 atoms): 471 to 1,102 s each on 16 vCPUs (AMD EPYC, Intel Xeon)."]}